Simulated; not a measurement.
{"formula": "HoRh2Si2", "space_group": "I4/mmm", "property": "surface energy and work function", "of": {"face": "(1 0 1)", "terminations": ["Rh, with Si at 0.48 Å beneath it as cut", "Ho, with Rh at 0.93 Å beneath it as cut"]}, "method": {"name": "r²SCAN on a slab", "program": "our DFT code", "known_error": "In our r²SCAN tests, work functions were 0.2 eV too low on average and up to 0.7 (37 faces of 16 crystals), and five elements' mean surface energies within 21% of measurement; compounds' are untested."}, "notes": ["The surface stress is rough: in our test on one face of a metal, it went from 0.8 to 1.9 N/m with the mesh and the thickness.", "The cut breaks 18.6 Ho–Rh (3.19 Å), 18.6 Ho–Si (3.09 Å), 9.3 Rh–Rh (2.85 Å) and 9.3 Rh–Si (2.38 Å) bonds per nm², for the two new faces together.", "The slab's two sides differ, so its energy and stress are their means, and any pair of numbers is in the order of the terminations.", "The slab is bare and stoichiometric. A learned potential (PET-OMat) chose its cut and starting positions, from which r²SCAN relaxed it, with its middle held. A reconstruction may have been missed, and no other thickness was tried.", "The remaining notes are on the crystal's structure and ground state.", "Ho is calculated as trivalent, with its 4f electrons held in the core, so their moment and levels are left out. Its PAW file is pslibrary's, regenerated with an added f projector that was set by agreement with VASP."], "structure": {"cell": {"a": 4.028, "c": 9.914}, "sites": [["Ho", "2a", 0, 0, 0], ["Rh", "4d", 0, 0.5, 0.25], ["Si", "4e", 0, 0, 0.3782]], "relaxed_in": "r²SCAN", "starting_structure": "a measured one from the Crystallography Open Database", "slab": {"atoms": 20, "thickness_A": 14.9, "surface_cell": {"a": 4.03, "b": 5.72, "gamma": 110.6}}}, "values": {"mean_surface_energy_J_per_m2": 2.11, "work_function_eV": [4.8, 2.74], "mean_tensile_surface_stress_averaged_over_directions_N_per_m": 0.9, "outer_atoms_move_out_from_slab_middle_A": [{"Rh": -0.17}, {"Ho": -0.23}]}, "ground_state": {"method": "r²SCAN", "program": "our DFT code", "energy_above_hull_meV_per_atom": 0, "magnetic_order_without_4f_moments": "none"}, "notes_on_the_results": {"notes": ["Another cut of this face gives 2.14 J/m²."]}, "run_times": {"this_property": ["The learned potential PET-OMat, first guess at the structure, which DFT may not use (5 atoms): 10 s on 4 vCPUs (Intel Xeon).", "The learned potential PET-OMat, screening and relaxations of candidate slabs, 3 runs (at most 112 atoms): from 25 s (1 face) to 91 s (13 faces) on 16 vCPUs (AMD EPYC), summing to 2.5 min.", "Our DFT code, r²SCAN relaxation in a fixed cell, 2 runs (cell with vacuum, 5 steps): 46 s (15 atoms, 81 k-points) and 1.8 min (30 atoms, 45 k-points) on 4 vCPUs.", "Our DFT code, r²SCAN relaxation in a fixed cell, 3 runs (cell with vacuum): from 36 s (30 atoms, 45 k-points, 5 steps) to 85 s (40 atoms, 36 k-points, 6 steps) on 16 vCPUs (Intel Xeon), summing to 2.9 min.", "Our DFT code, r²SCAN single point, 5 runs: from 16 s (5 atoms, 14×14×14 k-mesh) to 2.4 min (30 atoms, 98 k-points, cell with vacuum) on 4 vCPUs, summing to 5.1 min.", "Our DFT code, r²SCAN single point, 5 runs: from 28 s (10 atoms, 1,372 k-points) to 2.4 min (40 atoms, 84 k-points, cell with vacuum) on 16 vCPUs (Intel Xeon), summing to 5.2 min.", "Together these used 3.4 vCPU-hours.", "These runs were for 5 cuts of its faces together."]}}